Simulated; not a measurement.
{"formula": "CuNi2O4", "space_group": "Fd-3m", "property": "relaxed structure and formation energy", "method": {"name": "r²SCAN+U (U = 2.4 eV on Ni)", "program": "dft", "known_error": "On oxides and halides with a U in our tests, it missed measured formation enthalpies by 0.03 eV per atom and volumes by 1% on average. Its competing phases and elements may have used any of our builds. Put on one zero, their energies agreed within 0.13 meV per atom in nine of ten, but about one magnetic run in fifty ended in another state."}, "notes": ["A learned potential took the relaxation's first steps, and DFT finished it. No distortion of lower symmetry was looked for, except any that an order of spins or orbitals brings, so the crystal may be unstable against one.", "The hull is built from a list of measured and predicted phases of these elements, in the same method. Most of those were relaxed by a learned potential and then loosely by DFT, which in a few left the potential's cell as it was.", "The energies of the metals with a U, and of O₂, F₂ and Cl₂, each have a shift that is fitted to measured formation enthalpies.", "The states at the Fermi level are averaged over about 0.1 eV.", "The formation energy is relative to fcc Cu, Ni's fitted energy and O₂'s fitted energy.", "Our list of phases has no other structure of this formula, so none was compared.", "The relaxed crystal is itself among the listed phases, one from the Materials Project.", "r²SCAN binds monovalent Cu in oxides too weakly against divalent Cu and the metal, by about 0.1 eV for each Cu atom in our test against measurement. So it makes Cu₂O unstable against CuO and Cu, though the real one is stable.", "r²SCAN+U can choose the wrong magnetic order, or give one to a crystal that really has none."], "caution": "Some of these results are doubtful; see the notes after them.", "values": {"formation_energy_eV_per_atom": -0.937, "energy_above_hull_meV_per_atom": 28, "band_gap_eV": 0.0, "states_at_fermi_level_per_eV_per_atom": 0.63, "unenhanced_sommerfeld_coefficient_mJ_per_K2_per_mol_of_atoms": 1.48, "density_g_per_cm3": 5.98, "volume_Å3_per_atom": 9.71, "magnetic_order": "ferrimagnetic", "kind_of_order_is_decided_in_this_method": true, "net_moment_μB_per_formula_unit": 1.0, "dimensions_of_bonding": 3, "is_polar": false, "nearest_neighbours_Å": {"Cu–O": 1.91, "Ni–O": 1.96}, "neighbours": {"Cu": "4 O at 1.91 Å [CuO₄ tetrahedron]", "Ni": "6 O at 1.96 Å [NiO₆ octahedron, angles 85 to 95°]", "O": "1 Cu at 1.91 Å and 3 Ni at 1.96 Å"}, "shortest_distances_of_other_pairs_Å": {"Ni–Ni": 2.89, "Cu–Ni": 3.38, "Cu–Cu": 3.53}, "lowest_mixture_of_other_formulas": [{"formula": "Ni7O8", "space_group": "Fm-3m", "share_of_atoms": 0.612, "formation_energy_eV_per_atom": -1.166, "structure_is_from": "our own calculations"}, {"formula": "Cu3O4", "space_group": "P2_1/c", "share_of_atoms": 0.333, "formation_energy_eV_per_atom": -0.753, "structure_is_by_analogy": true}, {"formula": "O2", "share_of_atoms": 0.054}], "energy_above_that_mixture_meV_per_atom": 28}, "structure": {"origin_choice": 2, "cell": {"a": 8.162}, "sites": [["Cu", "8a", 0.125, 0.125, 0.125], ["Ni", "16d", 0.5, 0.5, 0.5], ["O", "32e", 0.2602, 0.2602, 0.2602]], "relaxed_in": "r²SCAN+U (U = 2.4 eV on Ni)", "before_relaxation": {"source": "a calculated one from the Materials Project", "space_group": "Fd-3m", "origin_choice": 2, "cell": {"a": 8.26}, "sites": [["Cu", "8a", 0.125, 0.125, 0.125], ["Ni", "16d", 0.5, 0.5, 0.5], ["O", "32e", 0.2594, 0.2594, 0.2594]]}}, "notes_on_the_results": {"notes": ["Through its 4 O, Cu shares corners with 12 Ni. Through its 6 O, Ni shares edges with 6 Ni, and corners with 6 Cu.", "Occupations of the d shells' natural orbitals, out of 1 for each spin, with U = 2.4 eV on Ni: Ni, majority 0.99 × 3, 0.86 × 2 and minority 1.00 × 3, 0.24 × 2.", "The electrons with a U may settle in several states, and this is the lowest that a search found in this cell.", "The crystal comes out as a metal with its U, which suits insulators: a U favours moments, and an order of charges or orbitals that would open a gap can be missed."]}, "run_times": {"relaxation_and_ground_state": ["r²SCAN+U single point, 4 runs (14 atoms, spin-polarised): from 16 s (4×4×4 k-mesh) to 78 s (6×6×6 k-mesh, light settings) on 4 vCPUs (AMD EPYC), summing to 2.6 min.", "r²SCAN+U single point (28 atoms, 108 k-points, spin-polarised, light settings): 55 s on 16 vCPUs (AMD EPYC).", "r²SCAN+U search for the lowest filling of the orbitals, 2 runs (14 atoms, 16 k-points, spin-polarised, light settings): 6 s each on 4 vCPUs (AMD EPYC).", "r²SCAN+U single point, 18 runs (14 atoms): from 8 s (6×6×6 k-mesh, light settings) to 35 s (6×6×6 k-mesh, spin-polarised, light settings) on 4 vCPUs (AMD EPYC), summing to 4.5 min.", "r²SCAN+U single point (28 atoms, 108 k-points, spin-polarised, light settings): 27 s on 16 vCPUs (AMD EPYC).", "r²SCAN+U relaxation (14 atoms, 7×7×7 k-mesh, spin-polarised, 5 steps): 11 s on 16 vCPUs (AMD EPYC).", "r²SCAN+U single point with band energies, 2 runs (14 atoms, 9×9×9 k-mesh, spin-polarised): 9 s (bands at 15 k-points) and 20 s (bands at 72 k-points) on 16 vCPUs (AMD EPYC).", "r²SCAN+U single point with band energies (14 atoms, 9×9×9 k-mesh, bands at 6 k-points, spin-polarised): 18 s on 4 vCPUs (AMD EPYC).", "Together these used 63 vCPU-minutes."]}}